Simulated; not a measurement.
{"formula": "Cs3SnPSe7", "space_group": "P-1", "property": "refractive index and optical absorption", "method": {"name": "r²SCAN+rVV10 by independent particles, moved to HSE06's gap, without excitons, local fields, phonons or spin–orbit coupling", "program": "dft", "known_error": "In our tests on 54 crystals with direct gaps over 1.2 eV, it missed the refractive index measured below the gap by 3% on average, while Abbe numbers were about a quarter too high, and absorption near the edge was often only half the measured."}, "notes": ["Local fields, which are strong in a molecule or a molecular ion, would lower the index most along its bonds, and can halve the birefringence.", "The onsets share the error of HSE06's gap. In our tests on 150 semiconductors to which it gave 1 to 4 eV, HSE06 missed the measured gap by 0.3 eV on average, and was up to about 1 eV too narrow in ionic ones.", "Coordinates of k are in the reciprocal axes of the conventional cell.", "The remaining notes are on the crystal's structure and ground state.", "The gap in r²SCAN+rVV10 is typically 20 to 30% too narrow, by our tests."], "structure": {"cell": {"a": 7.445, "b": 9.86, "c": 12.356, "alpha": 80.39, "beta": 88.39, "gamma": 69.61}, "sites": [["Cs", "2i", 0.0616, 0.466, 0.303], ["Cs", "2i", 0.3294, 0.8787, 0.0971], ["Cs", "2i", 0.374, 0.8133, 0.4786], ["Sn", "2i", 0.4042, 0.5761, 0.8646], ["P", "2i", 0.2214, 0.0631, 0.7214], ["Se", "2i", 0.0272, 0.9299, 0.703], ["Se", "2i", 0.0682, 0.7737, 0.8727], ["Se", "2i", 0.1308, 0.1982, 0.5589], ["Se", "2i", 0.1439, 0.1762, 0.8601], ["Se", "2i", 0.316, 0.4064, 0.029], ["Se", "2i", 0.4685, 0.4791, 0.692], ["Se", "2i", 0.4868, 0.0933, 0.2636]], "relaxed_in": "r²SCAN+rVV10", "starting_structure": "a calculated one from the Materials Project"}, "values": {"refractive_index_at_long_wavelengths": 2.25, "electronic_permittivity": 5.05, "refractive_index_at_589_nm": 2.44, "refractive_index_at_589_nm_by_polarisation": {"at 4° from a": 2.32, "at 43° from c": 2.38, "at 47° from c": 2.61}, "birefringence_at_long_wavelengths": 0.212, "birefringence_at_589_nm": 0.299, "abbe_number": null, "onset_of_direct_absorption_at_1_per_μm_eV": 2.51, "onset_above_band_gap_eV": 0.08, "onset_of_direct_absorption_at_10_per_μm_eV": 2.99, "direct_absorption_at_589_nm_per_μm": 0, "efficiency_of_an_ideal_solar_cell_0.5_μm_thick_by_direct_absorption_percent": 11.8}, "ground_state": {"method": "r²SCAN+rVV10", "program": "dft", "energy_above_hull_meV_per_atom": 0, "magnetic_order": "none"}, "notes_on_the_results": {"notes": ["Every transition is moved up by 0.57 eV, which makes the least direct gap 2.48 eV, as in HSE06. The band gap in HSE06 is 2.43 eV, and without phonons nothing is absorbed between the two.", "The transition across r²SCAN+rVV10's least direct gap, at a point near k = (0.02, 0.08, −0.09), is weak: its Kane energy 2|p|²/m is 0.14 eV, as a mean over polarisations. The first transition at that point whose mean Kane energy is 1 eV or more lies 1.29 eV higher.", "Some polarisation reaches 1 per μm at 2.49 eV, and at 2.67 eV all of them do, a spread of 0.18 eV. The first polarisation lies at 39° from b and the last at 4° from a, 83° apart.", "Up to 9 eV, the mean ε₂, smoothed by 0.1 eV, has peaks of 5.1 at 5.4 eV, 6.0 at 6.2 eV and 5.8 at 7.4 eV.", "The mean index rises by 0.2891 from 656 to 486 nm, for an Abbe number of 5.0, which doesn't count, since the crystal absorbs at or near those wavelengths.", "Sunlight (AM1.5G) offers 7.1 mA/cm² above the band gap of 2.43 eV, of which a film 500 nm thick on a mirror, with no reflection at its front, absorbs 6.0 by direct transitions. With only the radiative loss of a perfect absorber with that gap, a film's efficiency would be 11.8%."]}, "run_times": {"this_property": ["HSE06 single point with band energies (24 atoms, 12 k-points, bands at 7 k-points): 36 s on 32 vCPUs (AMD EPYC).", "r²SCAN+rVV10 single point with independent-particle optics (24 atoms, 24 k-points, 12-point k-mesh for the optics, 300 bands, k·p interpolation between the k-points): 59 s on 16 vCPUs (AMD EPYC).", "r²SCAN+rVV10 single point with independent-particle optics (24 atoms, 24 k-points, 1 k-point for the optics, 49 empty bands): 50 s on 16 vCPUs (AMD EPYC).", "Together these used 48 vCPU-minutes."]}}